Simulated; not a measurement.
{"formula": "CaZn2GaSi", "space_group": "I-4m2", "property": "orbital make-up of the electronic states", "method": {"name": "r²SCAN, with Löwdin's projections of the states", "program": "our DFT code", "known_error": "In our tests on 61 crystals, our DFT code and VASP agreed within 0.05 eV on a centre and 1 point on a share nine times in ten, but another choice of orbitals often changes a share by 10 to 60% of itself, and typically moves a centre by 0.1 eV, or by 0.3 for an early metal's d and 0.7 for a metal's p."}, "notes": ["Our DFT code projects the states on free atoms' orbitals, made orthogonal by Löwdin's method, and our own script averages over energy, so counts and shares are approximate.", "A shell's centre is the mean energy of the middle 80% of its filled states, over all its element's atoms, and its marks are the means around their 10% and 90% points. Its count includes its share of the bonds, so a formally empty shell has one too.", "In our tests against measurement (in arXiv:1505.05245 and arXiv:2007.11150), r²SCAN put the d states of Zn and Cd 1.6 to 3.2 eV too high.", "Energies are from the Fermi level, and states are counted down to −17 eV. A shell may have gaps between its marks, so its centre is a mean and needn't be a level. Weight in a distant band can pull a mark far out, and the centre too.", "Densities of states are of both spins, and are converged to about 5%, except beside narrow peaks and in dips. Those at the Fermi level are averaged over about 0.1 eV, so beside a steep edge they take in its tail.", "The rest of the states lies in shells that aren't named, such as most elements' outer s, or in no orbital, as between the atoms. Most metals' empty p shells aren't projected on, so their neighbours' counts and shares take in part of that weight.", "The empty d shell of Ca is projected on for the shares, and not for the counts.", "The d shell of Ca is wide enough to take in part of the neighbours' states, so its weight at the Fermi level can be too high."], "structure": {"cell": {"a": 4.052, "c": 11.094}, "sites": [["Ca", "2a", 0, 0, 0], ["Zn", "4e", 0, 0, 0.3903], ["Ga", "2c", 0, 0.5, 0.25], ["Si", "2d", 0, 0.5, 0.75]], "relaxed_in": "r²SCAN", "starting_structure": "a calculated one from the Open Quantum Materials Database"}, "values": {"filled_shells": {"Zn 3d": {"electrons_per_atom": 9.9, "centre_eV": -7.75, "lower_mark_eV": -8.2, "upper_mark_eV": -7.3}, "Ga 4s": {"electrons_per_atom": 1.5, "centre_eV": -6.38, "lower_mark_eV": -10.5, "upper_mark_eV": -1.8}, "Ga 4p": {"electrons_per_atom": 2.8, "centre_eV": -3.59, "lower_mark_eV": -8.9, "upper_mark_eV": -0.7}, "Si 3p": {"electrons_per_atom": 3.4, "centre_eV": -3.4, "lower_mark_eV": -7.8, "upper_mark_eV": -0.9}}, "states_at_the_fermi_level_per_eV_per_atom": 0.21, "mean_states_per_eV_per_atom_in_ranges_from_the_fermi_level": {"−1.5 to 0 eV": 0.33, "−0.3 to 0 eV": 0.23, "0 to 0.3 eV": 0.2, "0 to 1.5 eV": 0.2}, "shares_at_the_fermi_level_percent": {"Ga 4p": 27, "Si 3p": 20, "Ca 3d": 19, "Ga 4s": 7, "Zn 3d": 2, "the rest": 25}, "states_at_the_fermi_level_per_eV_per_atom_of_its_element": {"Ca 3d": 0.2, "Zn 3d": 0.009, "Ga 4s": 0.076, "Ga 4p": 0.28, "Si 3p": 0.2}}, "ground_state": {"method": "r²SCAN", "program": "our DFT code", "energy_above_hull_meV_per_atom": 89, "magnetic_order": "none"}, "notes_on_the_results": {"notes": ["Within 1.5 eV of the Fermi level the density of states, per eV and atom and averaged over about 0.1 eV, is highest (0.41) at the upper end of that range. Within 1.5 eV of the Fermi level it is lowest (0.086) at +0.95 eV."]}, "run_times": {"this_property": ["Our DFT code, r²SCAN single point with density of states, 2 runs (5 atoms, 9×9×9 k-mesh, 17×17×17 k-mesh for the density of states): 69 to 94 s each on 4 vCPUs (Intel Xeon).", "Of these, the runs added for the analysis of the shells (methods run: r²SCAN) used 6.3 vCPU-minutes.", "Of these, the runs added for the analysis of the Fermi level (methods run: r²SCAN) used 4.6 vCPU-minutes.", "A calculation may also rest on runs that weren't added for it."]}}